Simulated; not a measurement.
{"formula": "EuHfO3Cl", "space_group": "C2/m", "property": "orbital make-up of the electronic states", "method": {"name": "r²SCAN, with Löwdin's projections of the states", "program": "our DFT code", "known_error": "In our tests on 61 crystals, our DFT code and VASP agreed within 0.05 eV on a centre and 1 point on a share nine times in ten, but another choice of orbitals often changes a share by 10 to 60% of itself, and typically moves a centre by 0.1 eV, or by 0.3 for an early metal's d and 0.7 for a metal's p."}, "notes": ["Our DFT code projects the states on free atoms' orbitals, made orthogonal by Löwdin's method, and our own script averages over energy, so counts and shares are approximate.", "A shell's centre is the mean energy of the middle 80% of its filled states, over all its element's atoms, and its marks are the means around their 10% and 90% points. Its count includes its share of the bonds, so a formally empty shell has one too.", "What a shell has below the lowest energy that is counted, as in the 2s bands of N, O and F, is left out, so its count can be short.", "Energies are from the valence-band top, and states are counted down to −12 eV. A shell may have gaps between its marks, so its centre is a mean and needn't be a level. Weight in a distant band can pull a mark far out, and the centre too.", "The shares of the highest filled and the lowest empty state are means over any states that are degenerate with them. Those within 0.3 eV can differ, since a flatter band nearby can outweigh that state.", "The rest of the states lies in shells that aren't named, such as most elements' outer s, or in no orbital, as between the atoms. Most metals' empty p shells aren't projected on, so their neighbours' counts and shares take in part of that weight.", "The d shell of Eu is wide enough to take in part of the neighbours' states, so its weight in the filled states can be too high.", "These states are calculated without spin–orbit coupling, which would split Eu 4f and Hf 5d.", "The remaining notes are on the crystal's structure and ground state.", "r²SCAN puts Eu's filled 4f levels too high, which narrows the gap of a compound of divalent Eu or closes it, and its volume can be 5% too small. It also binds trivalent Eu too weakly, by about 0.6 eV for each Eu atom beyond its usual error, in our test against measurement.", "Beside the open 4f shell of trivalent Ce, Eu or Yb, the gap in r²SCAN usually opens at the 4f levels, and was 4 to 8 times too narrow in our tests on five oxides.", "r²SCAN can choose the wrong magnetic order, or give one to a crystal that really has none."], "caution": "The crystal's structure or ground state is in some doubt; see the notes after the results.", "values": {"filled_shells": {"Eu 5d": {"electrons_per_atom": 1.2, "centre_eV": -2.42, "lower_mark_eV": -3.6, "upper_mark_eV": -1.0}, "Eu 4f": {"electrons_per_atom": 6.2, "centre_eV": -0.92, "lower_mark_eV": -1.8, "upper_mark_eV": -0.3}, "Hf 5d": {"electrons_per_atom": 1.7, "centre_eV": -3.14, "lower_mark_eV": -4.2, "upper_mark_eV": -1.4}, "O 2p": {"electrons_per_atom": 4.9, "centre_eV": -2.08, "lower_mark_eV": -3.9, "upper_mark_eV": -0.7}, "Cl 3p": {"electrons_per_atom": 5.4, "centre_eV": -1.87, "lower_mark_eV": -2.9, "upper_mark_eV": -0.9}}, "shares_within_0.3_eV_of_the_valence_band_top_percent": {"Eu 4f": 60, "O 2p": 28, "Cl 3p": 7, "Eu 5d": 1, "Hf 5d": 1, "the rest": 2}, "shares_within_0.3_eV_of_the_conduction_band_bottom_percent": {"Eu 4f": 85, "O 2p": 8, "Cl 3p": 4, "Eu 5d": 1, "the rest": 2}, "shares_of_the_highest_filled_state_percent": {"Eu 4f": 51, "O 2p": 30, "Cl 3p": 16, "Hf 5d": 1, "Eu 5d": 1, "the rest": 2}, "shares_of_the_lowest_empty_state_percent": {"Eu 4f": 95, "O 2p": 2, "Cl 3p": 1, "Eu 5d": 1, "the rest": 1}, "other_spins_edge_below_the_valence_band_top_eV": 0.53, "other_spins_edge_above_the_conduction_band_bottom_eV": 3.89, "top_and_bottom_have_opposite_spins": false}, "structure": {"cell": {"a": 10.429, "b": 4.001, "c": 10.18, "beta": 108.22}, "sites": [["Eu", "4i", 0.2233, 0, 0.1965], ["Hf", "4i", 0.3833, 0, 0.5729], ["O", "4i", 0.1718, 0, 0.4313], ["O", "4i", 0.3483, 0, 0.7574], ["O", "4i", 0.4161, 0, 0.3749], ["Cl", "4i", 0.1134, 0, 0.8997]], "relaxed_in": "r²SCAN", "starting_structure": "a calculated one, made by putting other elements into a structure from the Materials Project or the Crystallography Open Database and relaxing it with the learned potential PET-OMat"}, "ground_state": {"method": "r²SCAN", "program": "our DFT code", "energy_above_hull_meV_per_atom": 30, "magnetic_order": "ferromagnetic", "kind_of_order_is_decided_in_this_method": false}, "notes_on_the_results": {"notes": ["The remaining notes are on the crystal's structure and ground state.", "Its Eu has a moment of about 6 μB, which marks it as trivalent, or nearly so. The real trivalent ion has no moment in its ground state, since its orbital moment, which is left out here, cancels its spin. r²SCAN also puts its one empty majority-spin 4f level at or just above the Fermi level, which closes any real gap or makes it far too narrow.", "The magnetic order is undecided, since the lowest states are too close to rank with confidence.", "The gap depends on the order: in r²SCAN and on the same k-points, another state, with opposed spins and no net moment, has a gap that is 0.08 eV wider."]}, "run_times": {"this_property": ["Our DFT code, r²SCAN single point with density of states (12 atoms, 8×8×8 k-mesh, 15×15×15 k-mesh for the density of states, spin-polarised): 5.7 min on 16 vCPUs (Intel Xeon)."]}}